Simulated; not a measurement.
{"formula": "InN", "space_group": "P6_3mc", "property": "the optical frequencies, with the atoms that move in each", "method": {"name": "lattice dynamics at Γ, starting from the crystal as relaxed in BLYP", "program": "our DFT code", "run_in": "BLYP", "as_run": ["Our DFT code calculated the vibrations at Γ by perturbation theory in BLYP, for the relaxed crystal."], "in_general": "The harmonic frequencies at the zone centre of the primitive cell are calculated in the ground state's own method and magnetic order, for a metal or an insulator. They leave out the longitudinal shift, anharmonicity and the rest of the zone, so they can't show that a crystal is stable. Against 15 or more crystals' measurements, r²SCAN's and HSE06's highest frequency was typically 2 or 3% off, more if soft. Our DFT code gives the force constants, or VASP the forces on displaced atoms, from which our own scripts take them. The scripts impose the crystal's symmetry and the acoustic sum rule, and find the modes."}, "notes": ["Our DFT code calculated the vibrations at Γ by perturbation theory in BLYP, for the relaxed crystal."], "values": {"lowest_optical_vibration_at_Γ_in_cm⁻¹": 86, "highest_vibration_at_Γ_without_the_longitudinal_shift_in_cm⁻¹": 518}, "structure": {"cell": {"a": 3.625, "c": 5.877}, "sites": [["In", "2b", "1/3", "2/3", 0], ["N", "2b", "1/3", "2/3", 0.378]], "relaxed_in": "BLYP", "starting_structure": "a measured one from the Crystallography Open Database"}, "notes_on_the_results": {"notes": ["Optical vibrations at Γ in cm⁻¹, each with the element that has the largest share of its kinetic energy: 86 (×2, 93% In), 209 (100% In), 400 (89% N), 423 (×2, 89% N), 434 (×2, 93% N), 518 (100% N).", "Each element's frequency in cm⁻¹, if one of its atoms moved in every primitive cell, all in step, with the other atoms held, as a root mean square over sites and directions: In 154 and N 424. That leaves out the forces between an atom and its own copies, the nearest 3.6 Å away, so an atom that moved alone could be far faster. The root mean square of all the frequencies at Γ, with the three acoustic ones as zero, is 319 cm⁻¹."]}, "run_times": {"this_calculation": ["Our DFT code, BLYP DFPT Γ-point phonons with their ground state (4 atoms, 3,564 k-points): 40 s on 16 vCPUs (Intel Xeon)."]}}